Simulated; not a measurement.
{"formula": "CdS", "space_group": "P6_3mc", "property": "relaxed structure and ground state", "method": {"name": "r²SCAN+D4", "program": "dft", "in_general": "The crystal is relaxed with density functional theory in a plane-wave PAW code, using r²SCAN+D4, with spin. That is r²SCAN, a meta-GGA functional, with the D4 correction for dispersion forces. DFT starts from a learned potential's guess (PET-MAD or PET-OMat) where that lies near the starting structure, and from the starting structure too where the guess goes far. A few collinear magnetic orders are tried wherever a moment survives, and the relaxation keeps the starting symmetry unless such an order lowers it. All this is at 0 K, for perfectly ordered crystals, without zero-point energy, spin–orbit coupling or a Hubbard U. D4 adds an attraction between pairs of atoms, whose strength goes by their elements, their numbers of neighbours and their estimated charges, and a term for triples. For many elements the pairs' strength can change abruptly with the number of neighbours, which put steps of up to 40 meV per atom in the energies of their measured crystals as we scaled the cells. Such steps turned up with Be, Na, Mg, K, Ca, Cr, Mn, Fe, Co, Ni, Rb, Sr, Tc, Ru, Pd, In, Sn, Cs, Ba, Eu, Re, Os, Tl and Pb, though seldom with some of them. Smaller ones, of up to about 7 meV per atom, also turned up with some of the other elements, most often Mo and W."}, "structure": {"cell": {"a": 4.149, "c": 6.737}, "sites": [["Cd", "2b", "1/3", "2/3", 0], ["S", "2b", "1/3", "2/3", 0.3773]], "relaxed_in": "r²SCAN+D4", "starting_structure": "a measured one from the Crystallography Open Database", "before_relaxation": {"space_group": "P6_3mc", "cell": {"a": 4.15, "c": 6.737}, "sites": [["Cd", "2b", "1/3", "2/3", 0], ["S", "2b", "1/3", "2/3", 0.375]]}}, "values": {"volume_Å3_per_atom": 25.11, "density_g_per_cm3": 4.78, "formation_energy_eV_per_atom": -0.808, "band_gap_eV": 1.66, "least_direct_gap_eV": 1.66, "magnetic_order": "none"}, "measured": ["Measured at an unlisted temperature: a = 4.150 Å and c = 6.737 Å (Ulrich and Zachariasen, Zeitschrift für Kristallographie, 1925; COD 1011054). Cells that old were often given in kX units, and so may be 0.2% too short. The relaxed volume is 0.1% smaller. In the measured cell, the relaxed fractional coordinates put every atom within 0.01 Å of its measured place."], "notes_on_the_results": {"notes": ["Relaxed CdS: space group P6_3mc, 4 atoms in the primitive cell, 25.11 Å³ per atom, 4.78 g/cm³", "Neighbours: Cd has 4 S (3 at 2.53 and 1 at 2.54 Å) [CdS₄ tetrahedron]. S has 4 Cd (3 at 2.53 and 1 at 2.54 Å).", "Formation energy: −0.808 eV per atom, from hcp Cd (space group P6_3/mmc) and orthorhombic S₈ (space group Fddd).", "Magnetism: no moments survive from a start with parallel spins.", "Band gap (r²SCAN+D4): 1.66 eV, direct, at Γ."]}, "run_times": {"this_calculation": ["r²SCAN+D4 single point, 2 runs (4 atoms): 7 s (486 k-points) and 10 s (144 k-points, spin-polarised) on 4 vCPUs (Intel Xeon).", "r²SCAN+D4 relaxation (4 atoms, 144 k-points, 4 steps): 8 s on 4 vCPUs (Intel Xeon).", "r²SCAN+D4 single point with band energies, 2 runs (4 atoms, 144 k-points): 2 s (bands at 3 k-points) and 5 s (bands at 64 k-points) on 4 vCPUs (Intel Xeon).", "Together these used 2.1 vCPU-minutes."]}}